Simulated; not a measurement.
{"formula": "GaN", "space_group": "P6_3mc", "property": "point defect", "of": {"defect": "Mg on Ga's site"}, "method": {"name": "r²SCAN supercell at one k-point, searched from several starting structures in PBEsol, corrected for its size, and set against HSE06's band edges, with the energies of the states that are stable or nearly so from a larger supercell of 140 atoms", "program": "VASP 6.6.1, with our DFT code for the band edges and the permittivity, and pydefect 0.10.1 for the correction", "known_error": "Twenty-four acceptors' levels were 0.26 eV from measured ones on average, and mostly too deep; formation energies were 0.5 eV off for Schottky and Frenkel pairs, nearly all in halides, and a like calculation of neutral oxygen vacancies was 0.8 eV off; those tests had no larger supercell, with which 21 acceptors' error fell from 0.22 to 0.16 eV."}, "notes": ["Charges from +1 to −1 were calculated, in a supercell of 72 atoms whose images lie 9.5 Å apart. There, at one mean-value k-point, away from Γ, VASP relaxed ten defect structures with PBEsol, and then, with r²SCAN, the best at each charge that the defect held. A relaxation stops, often at its first step in the second functional, once it is predicted to gain under 4 meV more in the first or 8 meV in the second, and that gain is counted. One that runs out of steps may have up to 50 meV left. The size correction (after Kumagai and Oba) uses a static permittivity of 9.6 to 10.6 by axis.", "The remaining notes are on the crystal's structure and ground state.", "The gap in r²SCAN is typically 20 to 30% too narrow, by our tests."], "caution": "Some of these results are doubtful; see the notes after them.", "values": {"host_band_gap_eV": 3.2, "stable_charges": [0, -1], "transition_levels": [{"charges": "0/-1", "above_valence_band_eV": 0.14, "below_conduction_band_eV": 3.06, "kind": "shallow acceptor"}], "formation_energy_with_fermi_level_at_valence_band_top_eV": {"0": 2.28, "-1": 2.42}, "formation_energy_with_fermi_level_in_mid_gap_eV": 0.82, "growth_for_these_energies": {"favours_the_defect": "most", "chemical_potentials_from_elements_at_0_K_eV": {"Mg": -0.85, "Ga": -0.28}, "in_equilibrium_with": ["N₂ gas at 1000 K and 1 bar", "solid Mg₃N₂ from the Materials Project"]}}, "measured": ["Measured on GaN (wurtzite, P63mc): defect level above the valence band 0.16 eV (for Mg, acceptor, 0/- ionization level).", "Measured on GaN (P63mc): defect level above the valence band 200 meV (for Mg, acceptor, approximate).", "Measured on GaN (P63mc): defect level above the valence band 170 meV (for Mg, acceptor, ion-implanted).", "Measured on GaN (P63mc): defect level below the conduction band 0.355 eV (for Mg, trap from generic Mg-related defect, not the shallow acceptor)."], "structure": {"cell": {"a": 3.183, "c": 5.183}, "sites": [["Ga", "2b", "1/3", "2/3", 0], ["N", "2b", "1/3", "2/3", 0.3768]], "relaxed_in": "r²SCAN", "starting_structure": "a calculated one from the Materials Project"}, "ground_state": {"method": "r²SCAN", "program": "our DFT code", "energy_above_hull_meV_per_atom": 0, "magnetic_order": "none"}, "notes_on_the_results": {"notes": ["Aligned by the mean electrostatic potential, HSE06's valence-band top lies 0.56 eV below r²SCAN's, and its conduction-band bottom 0.30 eV above r²SCAN's, whose gap is 2.34 eV with the supercell's settings. Unless it is said below, a deep level stays put while those edges move, so its depth changes by that edge's shift.", "With r²SCAN, VASP also relaxed the states that are stable or nearly so in a larger supercell, of 140 atoms whose images lie 12.2 Å apart, and corrected them likewise. That changed their energies by +0.03 eV at 0 and −0.03 eV at −1. The results include those changes, while the structures and any other state's energy are the first cell's. Counting from the valence-band top, the first cell alone gave (0/−1) at 0.17 eV.", "The level (0/−1) is shallow: no deeper state of its hole was found by a search that began in PBEsol, and a hydrogen-like model with a calculated band mass of 0.98 free-electron masses binds it by roughly 0.14 eV.", "At a charge of −1, it has 4 N at 2.02 Å, where Ga had 4 N at 1.95 Å.", "With the Fermi level at the valence-band top, the formation energy is 4.02 eV at a charge of +1. By these runs that charge is never stable, and in a larger cell the defect may not keep it.", "N₂ is taken as no richer than at 1000 K and 1 bar, and all else is at 0 K. With the Fermi level less than 0.78 eV below the conduction-band bottom its energy is below zero, so it would form until it had pushed the Fermi level back.", "Only the nearest neighbours are listed, so longer bonds may be left out. HSE06 often makes so wide a gap too narrow, by a few tenths of an eV or, in the widest, by over 2 eV, so levels may lie further from one edge or both than is given, and one just inside the true gap may be missed. The edges' error also passes into the formation energies of charged states, and of those with a shallow or localised carrier."]}, "run_times": {"this_property": ["Our DFT code, r²SCAN single point (4 atoms, 245 k-points): 5 s on 4 vCPUs (AMD EPYC).", "Our DFT code, HSE06 single point (4 atoms, 245 k-points): 9 s on 16 vCPUs (AMD EPYC).", "Our DFT code, r²SCAN single point with band energies (4 atoms, 486 k-points, bands at 4 k-points): 3 s on 4 vCPUs (AMD EPYC).", "Our DFT code, r²SCAN DFPT Γ-point phonons, permittivity and Born charges with their ground state (4 atoms, 486 k-points, 486-point k-mesh for the density and further k-points of its own for the field's response): 17 s on 4 vCPUs (AMD EPYC).", "pydefect, finite-size charge corrections, 12 runs: 2 to 3 s each on 4 vCPUs (AMD EPYC), summing to 26 s.", "Its runs, timed or not, include those on the perfect crystal, and any on an element, but not those behind its hull of competing phases."]}}